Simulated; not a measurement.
{"formula": "LuRh2", "space_group": "Fd-3m", "property": "relaxed structure and ground state", "method": {"name": "SCAN", "program": "VASP 6.6.1", "in_general": "The crystal is relaxed with density functional theory in VASP, a plane-wave PAW code, using SCAN, a meta-GGA functional, with spin. DFT starts from a learned potential's guess (PET-MAD or PET-OMat) where that lies near the starting structure, and from the starting structure too where the guess goes far. A few collinear magnetic orders are tried wherever a moment survives, and the relaxation keeps the starting symmetry unless such an order lowers it. All this is at 0 K, for perfectly ordered crystals, without zero-point energy, spin–orbit coupling, a Hubbard U or long-range dispersion forces. VASP gives the energies, forces and stresses, and our own optimiser moves the atoms and the cell, with the stress corrected for the finite cutoff."}, "values": {"volume_Å3_per_atom": 16.7, "density_g_per_cm3": 12.62, "formation_energy_eV_per_atom": -0.829, "band_gap_eV": 0.0, "magnetic_order": "none"}, "structure": {"origin_choice": 2, "cell": {"a": 7.374}, "sites": [["Lu", "8a", 0.125, 0.125, 0.125], ["Rh", "16d", 0.5, 0.5, 0.5]], "relaxed_in": "SCAN", "starting_structure": "a measured one from the Crystallography Open Database", "before_relaxation": {"space_group": "Fd-3m", "origin_choice": 2, "cell": {"a": 7.416}, "sites": [["Lu", "8a", 0.125, 0.125, 0.125], ["Rh", "16d", 0.5, 0.5, 0.5]]}}, "measured": ["Measured at an unlisted temperature: a = 7.416 Å (Transactions of the Metallurgical Society of AIME 236, 1509, 1966; COD 1537888). The relaxed volume is 1.7% smaller."], "notes_on_the_results": {"notes": ["Relaxed LuRh₂: space group Fd-3m, 6 atoms in the primitive cell, 16.70 Å³ per atom, 12.62 g/cm³", "Neighbours: Lu has 12 Rh at 3.06 Å and 4 Lu at 3.19 Å. Rh has 6 Rh at 2.61 Å and 6 Lu at 3.06 Å [icosahedron].", "Formation energy: −0.829 eV per atom, from hcp Lu (space group P6_3/mmc, ferromagnetic in SCAN, unlike the real metal) and fcc Rh (space group Fm-3m).", "Magnetism: no moments. No lower state came from starting with parallel spins.", "Band gap (SCAN): none, so it is a metal. The density of states at the Fermi level, averaged over about 0.1 eV, is 0.51 per eV per atom."]}, "run_times": {"this_calculation": ["VASP, SCAN single point, 4 runs (6 atoms): from 1.8 min (6×6×6 k-mesh, light settings) to 3.9 min (6×6×6 k-mesh, spin-polarised, light settings) on 4 vCPUs (Intel Xeon), summing to 12 min.", "The learned potential PET-OMat, finite-difference Hessian to precondition DFT's relaxation (6 atoms): 13 s on 4 vCPUs (Intel Xeon).", "VASP, SCAN relaxation (6 atoms, 6×6×6 k-mesh, 2 steps): 2.7 min on 16 vCPUs (AMD EPYC).", "VASP, SCAN single point with band energies (6 atoms, 432 k-points, bands at 51 k-points): 3.4 min on 16 vCPUs (Intel Xeon).", "Together these used 2.4 vCPU-hours."]}}